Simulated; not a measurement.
{"formula": "ScN", "space_group": "Fm-3m", "property": "band gap", "method": {"name": "HSE06, without phonons or spin–orbit coupling, but for the values that name the coupling", "program": "dft"}, "structure": {"cell": {"a": 4.498}, "sites": [["Sc", "4a", 0, 0, 0], ["N", "4b", 0.5, 0.5, 0.5]], "relaxed_in": "r²SCAN", "starting_structure": "a measured one from the Crystallography Open Database"}, "values": {"band_gap_eV": 0.92, "gap_type": "indirect", "valence_top_at": "Γ", "conduction_bottom_at": "X", "least_direct_gap_eV": 2.01, "least_direct_gap_at": "X", "band_gap_with_spin_orbit_eV": 0.91}, "measured": ["The measured band gap is 0.9 ± 0.1 eV, an indirect gap, at room temperature, by tunnelling spectroscopy and optical absorption, on a film, taken here to be of the form with space group Fm-3m (AL-Brithen et al., 2004).", "The measured least direct gap is 2.15 eV, at an unstated temperature, by optical absorption, on a film (quoted by Constantin et al., arXiv:cond-mat/0405614, 2004).", "A measured gap includes the effects of vibrations and of spin–orbit coupling, which usually narrow it, and an optical one is lower again by the exciton's binding. Where the gap is indirect, a value that isn't said to be direct or indirect may be the lowest direct gap.", "Measured: band gap 0.9 eV.", "Measured: smallest direct gap 2.1 eV (rock-salt)."], "ground_state": {"method": "r²SCAN", "program": "dft", "energy_above_hull_meV_per_atom": 0, "band_gap_eV": 0.33, "magnetic_order": "none"}, "notes_on_the_results": {"notes": ["The gap with spin–orbit coupling is HSE06's, less the 0.01 eV that the coupling takes from the gap in r²SCAN on this structure."], "on_the_method": {"known_error": "In our tests on 27 semiconductors to which it gave under 1 eV, HSE06 missed the measured gap by 0.2 eV on average."}}, "run_times": {"this_property": ["HSE06 single point with band energies (2 atoms, 9×9×9 k-mesh, bands at 1 k-point): 10 s on 16 vCPUs (AMD EPYC).", "r²SCAN+SOC single point with band energies (2 atoms, 9×9×9 k-mesh, with a search for the band edges): 6 s on 4 vCPUs (Intel Xeon).", "Together these used 3.1 vCPU-minutes.", "Of these, the runs added for a study of the band edges with spin–orbit coupling used 24 vCPU-seconds."]}}